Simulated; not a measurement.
{"property": "binding of a point defect to a dislocation", "host": "GaP", "host_structure": "zinc-blende", "dislocation": "perfect screw dislocation", "burgers_vector": "1/2⟨110⟩, 3.86 Å long", "line": "⟨110⟩", "form": "glide set, reconstructed with a double period, which in r²SCAN lies 0.04 eV/Å above the lowest form found", "defect": "S in place of P", "series": ["Substitutes for P, and its vacancy, at the perfect screw dislocation (glide set) in GaP, by defect", "S in place of P at the dislocations of GaP, by dislocation"], "definition": "The defect's energy in the perfect crystal less that at its best place found at the core, each over the same cell without it, so that a positive value means attraction. The defect is defined by the atoms added and removed, and may take any shape. The main value has the Fermi level at the middle of each method's own gap, and on each side the charge that HSE06 makes stable there, among those found. The cores' own bands keep their filling.", "cell": "A periodic cell of 576 atoms, 15.4 Å long along the line, has two straight dislocations of opposite sign. Each lies 19 Å from the nearest other, and the cell was strained to cancel its mean stress, except along the line. They were begun undissociated, and the cell is too small for widely split partials. One dislocation takes the defect.", "method": "Plane-wave PAW DFT in our DFT code, at 0 K, with no vibrations or spin–orbit coupling. Every run has a cutoff of 330 eV (the middle of its fade, and below the program's default for many elements) and Gaussian smearing of 0.01 eV. r²SCAN relaxed the structures, at its own lattice. The values in HSE06 and a dielectric-dependent r²SCAN hybrid (10.7% exact exchange, which is 1/ε∞ in r²SCAN) are single points on those. Each supercell's energy follows our DFT code's search for lower electronic states, magnetic ones included. The reference is a perfect supercell of 576 atoms with the same length along the line. Forces are under 0.02 eV/Å, at the k-point (¼, ¼, ¼). Charged cells have Kumagai and Oba's correction, with r²SCAN's static permittivity (a mean of 11.4), and the two cells are aligned by the potential at the atoms farthest from the cores. A charge counts only where our own test finds its carriers bound to the defect, and not spread through the cell or along a core. A carrier that only a hybrid's own relaxation would trap is missed.", "search": "At the core the learned potential PET-MAD made 63 relaxations, from unlike sites and from random leaps. At each charge of the main search another learned potential relaxed 43 starts. DFT relaxed 28 structures: the lowest of those and some sites picked for their strain or bonding, and at other charges its own lowest and some with a bond opened. The perfect crystal was searched likewise, with 4 in DFT.", "known_errors": "This kind of calculation missed its small check against measurements. In Si, r²SCAN binds neutral O 44% and neutral B 90% more strongly than measured, and neutral Au 53% more weakly, though measurements average over sites. A weaker check of sites, mostly against images of nitride alloys, passed with 9 of 10: in eight cases in GaN, AlN and diamond (four from one experiment) r²SCAN puts the solute on the observed side of the core, as its size alone would, and in GaN it picks the dislocation that gathers more Al, but not the one that gathers more Mg. Binding energies in other hosts, and the charge levels, are unchecked. In 15 repeats, a cell with 1.8 times the atoms changed r²SCAN's binding by 0.025 eV (3%) on average, and by up to 0.08 eV (20%) for a charged dopant in GaAs. In 5, a longer line changed it by 0.016 eV (1%) on average. In 29 random cases, two searches from different seeds, one twice as wide and neither with exchanges of atoms, gave main values within 0.05 eV in 25. For a vacancy and an interstitial in SiC they differed by 0.6 and 0.7 eV (19 and 66%). In 6 cases the energy at some charge differed by over 0.1 eV, so the other charges and the levels are less sure. On 67 bindings in 14 semiconductors, r²SCAN in VASP differed by 0.024 eV (2%) on average, and at most by 0.18 eV (43%), for Cu in InP. That leaves out five in which VASP ended in another spin state, and those in which it gave no value. In 58 tests of r²SCAN, PBEsol and RPBE on small cells, these settings gave forces within 0.5% of those at 600 eV with the default cores.", "charge": {"at_the_core": -1, "in_the_perfect_crystal": 1}, "binding_energy_eV": {"r²SCAN": 0.75, "HSE06": 0.52, "dielectric-dependent r²SCAN hybrid": 0.71}, "agreement": "All find attraction. They span 0.23 eV, or 35% of their mean size.", "by_charge": {"+1": {"r²SCAN at the core": "3 Ga at 2.30–2.35 Å, 0.0 μB", "r²SCAN in the perfect crystal": "4 Ga at 2.45 Å, 0.0 μB", "binding_eV": {"r²SCAN": 0.42, "HSE06": 0.42}}, "0": {"r²SCAN at the core": "3 Ga at 2.30–2.34 Å, 1.0 μB", "r²SCAN in the perfect crystal": "leaves electrons in a band"}, "−1": {"r²SCAN at the core": "3 Ga at 2.28–2.32 Å, 0.0 μB", "r²SCAN in the perfect crystal": "leaves electrons in a band"}, "−2": {"r²SCAN at the core": "3 Ga at 2.30–2.35 Å, 1.0 μB, but not stable while the clean core is neutral, so the core itself may hold these carriers", "r²SCAN in the perfect crystal": "not calculated"}, "−3": {"r²SCAN at the core": "3 Ga at 2.29–2.34 Å, 0.0 μB, but not stable while the clean core is neutral, so the core itself may hold these carriers", "r²SCAN in the perfect crystal": "not calculated"}}, "charge_levels": {"about": "Transitions between the charges that count, in eV above the perfect crystal's valence edge, so with no shallow, hydrogen-like ones. HSE06 has only the charges that r²SCAN makes stable, or nearly so, in or near its gap, at the core or in the crystal. The core's are given only within the window in which the clean core stays neutral, as judged by the clean array's bands and by opening a bond to trap two carriers. Here it's narrowed by a deeper trap, which separate runs found by relaxing a guest's charged form without the guest.", "r²SCAN": {"crystal's_gap": 1.85, "in_the_perfect_crystal": "none found", "window": [0.16, 1.29], "at_the_core": {"+1/−1": 0.76}, "binding_eV_with_the_Fermi_level_at_the_window's_ends": [0.42, 1.48]}, "HSE06": {"crystal's_gap": 2.23, "in_the_perfect_crystal": "none found", "window": [0.4, 1.68], "at_the_core": {"+1/−1": 1.07}, "binding_eV_with_the_Fermi_level_at_the_window's_ends": [0.42, 1.65]}}, "by_place": {"about": "r²SCAN's binding at each unlike place that it relaxed, with the charge +1 there and in the perfect crystal.", "columns": ["x from the core's middle (Å)", "y", "the clean site's volume (% over the crystal's)", "nearest atoms", "binding (eV)"], "rows": [[0.5, -0.3, 1.3, "3 Ga at 2.30–2.35 Å", 0.42], [0.5, -0.5, 1.3, "3 Ga at 2.28–2.40 Å", 0.27], [-1.0, 3.1, -0.1, "4 Ga at 2.39–2.53 Å", 0.24], [-3.1, -0.1, 4.7, "4 Ga at 2.40–2.55 Å", 0.24], [-1.0, 3.0, 4.9, "4 Ga at 2.41–2.56 Å", 0.23], [2.6, 2.8, 2.5, "3 Ga at 2.32–2.39 Å", 0.21], [3.8, -0.3, -4.0, "4 Ga at 2.38–2.53 Å", 0.13], [-9.6, -9.6, 0.1, "4 Ga at 2.45–2.46 Å", 0.01, "between the dislocations"], [0.5, -0.4, 1.3, "3 Ga at 2.21–2.40 Å", -0.77]]}, "structures_in_r²SCAN": {"about": "Of the main states. Atoms are given in Å from the guest, with z along the line, and at the core y normal to {111}. The crystal's nearest neighbours are 2.36 Å apart. A Löwdin charge depends on its basis, and suits only a comparison of the two places.", "clean_core": {"period_ang": 7.71, "in_7.71_ang_of_line": {"rings_of_3_4_5_or_7_atoms": {"5": 4, "7": 8}, "atoms_without_their_four_usual_neighbours": {"Ga bonded to 1 Ga and 3 P": 2, "P bonded to 3 Ga and 1 P": 2}}, "shortest_and_longest_bonds_ang": {"Ga–P": [2.3, 2.52], "P–P": [2.3, 2.3], "Ga–Ga": [2.62, 2.62]}, "least_and_greatest_bond_angle_deg": [91, 127]}, "at_the_core": {"ang_from_the_core's_middle": 0.7, "clean_site's_Voronoi_volume_percent_over_the_crystal's": 1.3, "clean_site's_neighbours": {"Ga": 3, "P": 1}, "electron's_potential_energy_at_the_clean_site_over_the_far_atoms'_eV": -0.54, "nearest_atoms": "3 Ga at 2.28–2.32 Å", "ang_off_its_site": 0.66, "host_atoms_that_moved_over_0.3_bonds": 0, "Lowdin_charge_e": -0.15, "moment_added_to_the_cell_muB": 0.0, "charge_correction_eV": 0.06, "atoms": ["S 0.00 0.00 0.00", "Ga -1.71 1.11 1.02", "Ga 2.04 0.89 0.56", "Ga -0.19 -2.29 -0.30", "P -0.26 -0.08 -3.21", "P 3.12 0.10 -1.45", "P 0.89 -2.98 1.76", "P -1.58 3.27 -0.12", "P -3.79 0.19 0.46", "P 1.82 3.21 1.13", "Ga 1.84 0.83 -3.29", "P 0.95 -3.07 -2.18", "P -2.44 -2.90 -0.87", "P 3.08 0.09 2.47", "Ga -1.73 1.20 3.51", "Ga 0.63 4.02 -0.68"]}, "in_the_perfect_crystal": {"nearest_atoms": "4 Ga at 2.45 Å", "ang_off_its_site": 0.0, "host_atoms_that_moved_over_0.3_bonds": 0, "Lowdin_charge_e": -0.1, "moment_added_to_the_cell_muB": 0.0, "charge_correction_eV": 0.07, "atoms": ["S 0.00 0.00 0.00", "Ga 2.31 0.82 0.00", "Ga -1.16 0.82 2.00", "Ga -1.16 0.82 -2.00", "Ga 0.00 -2.45 0.00", "P -1.11 3.16 -1.92", "P -3.35 -0.01 -1.92", "P -1.11 3.16 1.92", "P -3.35 -0.01 1.92", "P 3.33 -0.01 1.94", "P 2.22 3.16 0.00", "P 1.12 -3.14 1.94", "P 3.33 -0.01 -1.94", "P -2.24 -3.14 0.00", "P 1.12 -3.14 -1.94", "P 0.01 -0.01 -3.86", "P 0.01 -0.01 3.86"]}}, "run_times": ["r²SCAN relaxation of the host alone in the dipole's cell, with a search for lower electronic states, in our DFT code (576 atoms): 46 s on one H200.", "a search of a defect's sites and shapes, with the learned potential PET-MAD, 2 runs (576 atoms): 235 to 379 s each on 16 vCPUs (AMD EPYC, AMD EPYC 9755).", "r²SCAN relaxation of the defect in the dipole's cell, with a search for lower electronic states, in our DFT code, 28 runs (576 atoms): 42 to 282 s each on one H100.", "relaxations with a learned potential, and not DFT, 8 runs (576 atoms): 4 to 16 s each on one shared H100.", "r²SCAN relaxation of the host after the guest has left, in the dipole's cell, with a search for lower electronic states, in our DFT code, 6 runs (576 atoms): 49 to 68 s each on one H100.", "HSE06 single point of the defect in the dipole's cell, with a search for lower electronic states, in our DFT code, 6 runs (576 atoms): 92 to 107 s each on one H100.", "HSE06 single point of the host alone in the dipole's cell, with a search for lower electronic states, in our DFT code (576 atoms): 79 s on one H200.", "r²SCAN relaxation of carriers that the clean core traps, in the dipole's cell, with a search for lower electronic states, in our DFT code, 4 runs (576 atoms): 43 to 82 s each on one H200.", "HSE06 single point of carriers that the clean core traps, in the dipole's cell, with a search for lower electronic states, in our DFT code (576 atoms): 101 s on one H100.", "HSE06 single point of carriers that the clean core traps, in the dipole's cell, with a search for lower electronic states, in our DFT code, 2 runs (576 atoms): 78 to 92 s each on one H200.", "dielectric-dependent r²SCAN hybrid single point of the defect in the dipole's cell, with a search for lower electronic states, in our DFT code (576 atoms): 127 s on one H100.", "dielectric-dependent r²SCAN hybrid single point of the host alone in the dipole's cell, with a search for lower electronic states, in our DFT code (576 atoms): 114 s on one H200.", "r²SCAN relaxation of the host alone in the perfect supercell, with a search for lower electronic states, in our DFT code (576 atoms): 35 s on one H200.", "r²SCAN relaxation of the defect in the perfect supercell, with a search for lower electronic states, in our DFT code, 4 runs (576 atoms): 41 to 112 s each on one H100.", "HSE06 single point of the defect in the perfect supercell, with a search for lower electronic states, in our DFT code (576 atoms): 90 s on one H100.", "HSE06 single point of the host alone in the perfect supercell, with a search for lower electronic states, in our DFT code (576 atoms): 79 s on one H200.", "dielectric-dependent r²SCAN hybrid single point of the defect in the perfect supercell, with a search for lower electronic states, in our DFT code (576 atoms): 124 s on one H100.", "dielectric-dependent r²SCAN hybrid single point of the host alone in the perfect supercell, with a search for lower electronic states, in our DFT code (576 atoms): 112 s on one H200."]}